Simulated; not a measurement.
{"formula": "(CH6N3)(BF4)", "space_group": "R3m", "property": "Bader charges", "method": {"name": "r²SCAN+rVV10, with Bader's analysis of the density", "program": "our DFT code", "known_error": "In our tests on over 100 crystals, our DFT code's and VASP's mean charges of an element differed by 0.01 e in the median, and by about 0.3 e at most, in perchlorates, where our DFT code's match a calculation with all the electrons."}, "notes": ["A Bader charge is not an oxidation state: in a salt it's usually smaller, and in an alloy it also counts how the atoms share the space.", "Our own script averages the atoms' charges, and gives any maximum of the density on a bond between two like atoms of a non-metal or metalloid to those atoms.", "The remaining notes are on the crystal's structure and ground state.", "In a crystal of molecules, the gap in r²SCAN+rVV10 was typically 35 to 45% narrower than by G₀W₀ in our tests."], "structure": {"cell": {"a": 7.356, "c": 8.255}, "sites": [["C", "3a", 0, 0, 0], ["H", "18c", 0.0275, 0.2903, 1.0033], ["B", "3a", 0, 0, 0.5863], ["N", "9b", 0.1044, 0.8956, 0.9992], ["F", "3a", 0, 0, 0.4185], ["F", "9b", 0.2297, 0.7703, 0.3123]], "relaxed_in": "r²SCAN+rVV10", "starting_structure": "a measured one from the Crystallography Open Database"}, "values": {"mean_charges_e": {"C": 1.87, "H": 0.5, "B": 2.52, "N": -1.31, "F": -0.86}, "mean_basin_volumes_Å3": {"C": 4.2, "H": 2.7, "B": 1.0, "N": 16.0, "F": 14.8}}, "ground_state": {"method": "r²SCAN+rVV10", "program": "our DFT code", "energy_above_hull_meV_per_atom": 8, "magnetic_order": "none"}, "notes_on_the_results": {"notes": ["The remaining notes are on the crystal's structure and ground state.", "Its volume ends 12% smaller and its cell's c ends 9% shorter than in the measured structure from which it began. The calculation leaves out thermal and zero-point expansion."]}, "run_times": {"this_property": ["Our DFT code, r²SCAN+rVV10 single point with Bader charges (15 atoms, 275 k-points): 18 s on 4 vCPUs (AMD EPYC)."]}}